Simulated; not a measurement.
{"formula": "Ti4WAu3", "space_group": "P4/mmm", "property": "Mössbauer parameters", "of": {"nucleus": "197Au"}, "method": {"name": "r²SCAN", "program": "dft", "known_error": "Those of linear gold(I) were 11 to 38% too small, and those of square-planar gold(III) up to 1.9 mm/s off, most of all where the measured one is near zero. These runs use the DFT code's usual PAW data, as the ground state did."}, "notes": ["The hyperfine field rests on the calculated magnetic order, leaves out its orbital and dipolar parts, which can be as large, and isn't given as a value. It has hardly been tested at this nucleus, and may be several times off.", "Spin–orbit coupling is left out, which can move the gradients at and beside W and Au. In our tests it moved some heavy elements' by next to nothing, and Bi's in Bi₂Se₃ by over half.", "The gradients are those of the magnetic state, whose order, uneven filling of the orbitals or slight distortion can give a site a gradient or an asymmetry that the structure's symmetry forbids.", "The line was fitted to shifts from −1.47 to +2.45 mm/s, so one outside that range may be further off.", "The remaining notes are on the crystal's structure and ground state.", "r²SCAN can give a metal moments that are too large, or that the real one lacks, and can choose the wrong order."], "caution": "The crystal's structure or ground state is in some doubt; see the notes after the results.", "values": {"sites": {"Au1": {"isomer_shift_mm_per_s": null, "quadrupole_splitting_mm_per_s": -0.33, "Vzz_1e21_V_per_m2": -3.13, "asymmetry": 0, "Vzz_axis": "along c", "contact_hyperfine_field_T": null}, "Au2": {"isomer_shift_mm_per_s": null, "quadrupole_splitting_mm_per_s": -1.73, "Vzz_1e21_V_per_m2": -16.3, "asymmetry": 0, "Vzz_axis": "along c", "contact_hyperfine_field_T": null}}}, "structure": {"cell": {"a": 3.149, "c": 13.601}, "sites": [["Ti", "2g", 0, 0, 0.1115], ["Ti", "2g", 0, 0, 0.3697], ["W", "1c", 0.5, 0.5, 0], ["Au", "1d", 0.5, 0.5, 0.5], ["Au", "2h", 0.5, 0.5, 0.2369]], "relaxed_in": "r²SCAN", "starting_structure": "a calculated one from the Alexandria database"}, "ground_state": {"method": "r²SCAN", "program": "dft", "energy_above_hull_meV_per_atom": 67, "magnetic_order": "ferromagnetic", "kind_of_order_is_decided_in_this_method": false}, "notes_on_the_results": {"notes": ["The parameters are for atoms at rest. Velocities are for the γ ray of 77.3 keV. The splitting has the sign of eQVzz, for the ground level's tabulated quadrupole moment Q of +547 mb (Stone, IAEA, INDC(NDS)-0833, 2021). A site's number counts its element's sites in the structure's order.", "At Au1 the isomer shift comes out as +5.05 mm/s.", "At Au1 the calculation gives a contact hyperfine field of −86.2 T, counted as positive along the crystal's net spin moment.", "At Au2 the isomer shift comes out as +5.10 mm/s.", "At Au2 the calculation gives a contact hyperfine field of −43.0 T, counted as positive along the crystal's net spin moment.", "By Löwdin's projections in the DFT code, Au1's d orbitals hold 9.60 electrons, and dxy + dx²−y² − (dxz + dyz)/2 − dz² is +0.01, with z along the axis of Vzz; Au2's d orbitals hold 9.58 electrons, and dxy + dx²−y² − (dxz + dyz)/2 − dz² is +0.03, with z along the axis of Vzz. These counts move charge from anions to cations, so they compare only between sites with like neighbours, and to about 0.03 electron. A positive imbalance makes Vzz more positive, but uneven p orbitals, which aren't counted, often outweigh it.", "The isomer shift is against a source in Pt, from the density at the nucleus by a straight line that is fitted to the measured shifts of 12 sites. It misses those by nearly a fifth of their range, so the shift isn't given as a value.", "The remaining notes are on the crystal's structure and ground state.", "The magnetic order is undecided, since the lowest states are too close to rank with confidence."]}, "run_times": {"this_property": ["r²SCAN single point with electric field gradients (8 atoms, 2,888 k-points, spin-polarised): 86 s on 16 vCPUs (Intel Xeon).", "r²SCAN single point with electric field gradients on a coarser k-mesh as a check (8 atoms, 1,350 k-points, spin-polarised): 5.3 min on 4 vCPUs (Intel Xeon).", "r²SCAN single point (8 atoms, 676 k-points, spin-polarised): 2.6 min on 4 vCPUs (Intel Xeon).", "Together these used 55 vCPU-minutes."]}}